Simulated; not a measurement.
{"formula": "ZnRh2Se4", "space_group": "Fd-3m", "property": "electric field gradients and quadrupole couplings", "method": {"name": "r²SCAN", "program": "dft", "known_error": "In our tests on 74 crystals, 83 quadrupole couplings of various elements lay typically 10% from the measured ones, and within 25% four times in five, though small ones can be far off."}, "notes": ["The gradients are for atoms at rest. Vzz is the tensor's principal value of largest size."], "values": {"sites": {"Zn": {"Vzz_1e21_V_per_m2": 0.0}, "Rh": {"Vzz_1e21_V_per_m2": -4.53, "asymmetry": 0.0, "Vzz_axis": "along ⟨111⟩"}, "Se": {"Vzz_1e21_V_per_m2": 4.3, "asymmetry": 0.0}}}, "structure": {"origin_choice": 2, "cell": {"a": 10.454}, "sites": [["Zn", "8a", 0.125, 0.125, 0.125], ["Rh", "16d", 0.5, 0.5, 0.5], ["Se", "32e", 0.2623, 0.2623, 0.2623]], "relaxed_in": "r²SCAN", "starting_structure": "a calculated one, made by putting other elements into a structure from the Materials Project or the Crystallography Open Database and relaxing it with the learned potential PET-OMat"}, "ground_state": {"method": "r²SCAN", "program": "dft", "energy_above_hull_meV_per_atom": 5, "magnetic_order": "none"}, "notes_on_the_results": {"notes": ["Among the atoms of Rh, Vzz lies along 4 different directions.", "By Löwdin's projections, Rh's d orbitals hold 8.13 electrons, and dxy + dx²−y² − (dxz + dyz)/2 − dz² is −0.04, with z along the axis of Vzz. These counts move charge from anions to cations, so they compare only between sites with like neighbours, and to about 0.03 electron. A positive imbalance makes Vzz more positive, but uneven p orbitals, which aren't counted, often outweigh it.", "The remaining notes are on the crystal's structure and ground state.", "At its size, the gap in r²SCAN is typically 20 to 40% too narrow, by our tests, and can be under half the real one."]}, "run_times": {"this_property": ["r²SCAN single point with electric field gradients (14 atoms, 5×5×5 k-mesh): 9 s on 4 vCPUs (AMD EPYC).", "r²SCAN single point (14 atoms, 5×5×5 k-mesh): 14 s on 4 vCPUs (AMD EPYC).", "Together these used 92 vCPU-seconds."]}}